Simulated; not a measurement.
{"formula": "LiAlGe", "space_group": "F-43m", "property": "point defect", "of": {"defect": "Ge on Al's site"}, "method": {"name": "HSE06 supercell at one k-point, with the atoms held where r²SCAN left them after a search in PBEsol, and corrected for its size", "program": "VASP 6.6.1, with our DFT code for the band gap and the permittivities, and pydefect 0.10.1 for the correction"}, "notes": ["Charges from +1 to −1 were calculated, in a supercell of 48 atoms whose images lie 10.3 Å apart. There, at one mean-value k-point, away from Γ, VASP relaxed eleven defect structures with PBEsol, and then, with r²SCAN, the best at each charge that the defect held. A relaxation stops, often at its first step in the second functional, once it is predicted to gain under 4 meV more in the first or 8 meV in the second, and that gain is counted. One that runs out of steps may have up to 50 meV left. The size correction (after Kumagai and Oba) uses a static permittivity of 16.9.", "Only the nearest neighbours are listed, so longer bonds may be left out.", "A shallow level's depth isn't the hybrid's own, since the model takes its mass and permittivity from the study in r²SCAN."], "caution": "Some of these results are doubtful; see the notes after them.", "values": {"host_band_gap_eV": 0.42, "stable_charges": [1, 0], "transition_levels": [{"charges": "+1/0", "above_valence_band_eV": 0.4, "below_conduction_band_eV": 0.01, "kind": "shallow donor"}]}, "structure": {"cell": {"a": 5.968}, "sites": [["Li", "4a", 0, 0, 0], ["Al", "4b", 0.5, 0.5, 0.5], ["Ge", "4c", 0.25, 0.25, 0.25]], "relaxed_in": "r²SCAN", "starting_structure": "a measured one from the Crystallography Open Database"}, "ground_state": {"method": "r²SCAN", "program": "our DFT code", "energy_above_hull_meV_per_atom": 0, "magnetic_order": "none"}, "notes_on_the_results": {"notes": ["VASP then ran HSE06 on two of the defect's structures and on the perfect cell, with the atoms held. Those are the states that were stable in r²SCAN or might become so, and the hybrid hasn't tested any other charge. The valence-band top is the perfect cell's highest level, moved by r²SCAN's step from its k-point to the true top, and the gap of 0.4 eV is HSE06's by our DFT code.", "As the Fermi level rises through the gap, the defect's charge goes from +1 to 0. (+1/0) is shallow: no deeper state of its electron was found, and a hydrogen-like model with a calculated band mass of 0.26 free-electron masses binds it by roughly 0.013 eV. No negative state was found to be stable in the gap.", "Counting from the valence-band top, the study from r²SCAN's energies, in the same gap, has (+1/0) shallow, about 0.013 eV from the conduction-band bottom by a hydrogen-like model.", "At a charge of +1, it has 4 Ge at 2.59 Å and 6 Li at 3.00 Å, where Al had 4 Ge at 2.58 Å and 6 Li at 2.98 Å.", "In HSE06 some of the charge is in a band at a charge of 0, so that state is left out.", "At a charge of −1 the extra electrons spread widely from each of the search's usual starting structures that settled in PBEsol, whose conduction band lies too low. So four distorted starting structures were relaxed again at a k-point where that band lies 0.70 eV higher. The lowest structure that kept those electrons localised was relaxed in r²SCAN at the usual k-point, and kept them there too.", "These further numbers aren't settled. A state at a charge of 0 isn't counted, since some of the charge is in a band. If it is counted, then by HSE06's own states, at +1 and 0, (+1/0) lies 0.17 eV inside the conduction band. The energy of so spread an electron depends on the cell. At its one k-point, the perfect crystal's lowest empty level lies 0.53 eV above the conduction-band bottom, and the electron gains up to 0.15 eV by exchange with itself.", "The remaining notes are on the crystal's structure and ground state.", "Learned potentials relaxed some other structures of this formula and put them higher, and DFT didn't calculate them, so one may still be lower.", "In r²SCAN, a gap as narrow as this crystal's is often half the real one, or less."], "on_the_method": {"known_error": "This sort of defect wasn't checked systematically, but donors' levels deeper than 0.1 eV were 0.3 eV from measured ones on average, and anion vacancies' 0.5 eV."}}, "run_times": {"this_property": ["Our DFT code, r²SCAN single point (3 atoms, 6×6×6 k-mesh): 4 s on 4 vCPUs (AMD EPYC).", "Our DFT code, HSE06 single point with band energies (3 atoms, 7×7×7 k-mesh, bands at 2 k-points): 19 s on 16 vCPUs (AMD EPYC).", "Our DFT code, r²SCAN single point with band energies (3 atoms, 7×7×7 k-mesh, bands at 4 k-points): 5 s on 4 vCPUs (AMD EPYC).", "Our DFT code, r²SCAN DFPT Γ-point phonons, permittivity and Born charges with their ground state (3 atoms, 7×7×7 k-mesh, 10×10×10 k-mesh for the density and further k-points of its own for the field's response): 20 s on 4 vCPUs (AMD EPYC).", "pydefect, finite-size charge corrections, 12 runs: 2 to 3 s each on 4 vCPUs, summing to 26 s.", "Its runs, timed or not, include those on the perfect crystal, and the semilocal search for the defect's structures."]}}